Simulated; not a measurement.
{"material": "amorphous SiO₂/largely crystalline HfO₂ with an oxide layer of 75% Ga and 25% Mo", "family": "dipole layers between amorphous silica and largely crystalline hafnia", "design": {"dopant": "Mo", "codopant": "Ga", "share": 75}, "added_cations_1e14_per_cm2": {"Ga": 5.44, "Mo": 1.81}, "method": "Learned potentials made this structure. NEP89 quenched the two films, and PET-MAD relaxed them, and then, with every mass set to 25 u, melted the middle of the stack at 5000 K, held it at 3200 K for 4.5 ps, cooled it to 1400 K in 9 ps and then to 100 K, and relaxed it. r²SCAN at 500 eV (PAW, Γ point, dipole correction) then relaxed it for up to 12 steps, towards 0.12 eV/Å. Atoms tagged 0 stayed where the potentials put them, and those tagged 2 moved as one body. The undoped stacks' and crystalline oxides' values were calculated beforehand in the DFT code, with the same PAW files. A threshold shift is the vacuum step of a blank, which is the same stack with a layer of HfO₂, less this stack's.", "check_against_measurements": "This method missed its check: for six elements, differences between mean shifts were 0.32 V off, where 0.25 was allowed and predicting no change gives 0.44. That supports a large change's direction, and not its size. The other quantities are unchecked. No measured shift was compared for Ga. No measured shift was compared for Mo.", "limits": "There is no silicon channel, gate metal or fixed charge, and the layer was put at the interface by hand. The potentials have no explicit long-range electrostatics. PET-MAD's energies favour large dipoles more than r²SCAN's do, so it probably exaggerates differences between layers. The slab's free faces can set its gap. The melt's height is fixed by an assumed volume for each oxide, which the added thickness mostly repeats.", "note": "This is one small glass. Its step scatters from glass to glass by 0.6 to 1.2 V, depending on the layer, so only the mean of many is a prediction. A state's shares are as the DFT code divides it among the atoms, and another division would give other shares.", "zero_of_the_shifts": "The blank only adds HfO₂ to HfO₂, which should shift nothing, yet its vacuum step lies 0.26 ± 0.05 V from that of the stack with no layer, for an unknown cause. So the zero of these shifts is unsure by about that much, and those from the blank were mostly more negative than the measured ones.", "threshold_shift_of_all_cells_V": {"mean": 0.204, "standard_error": 0.068, "cells": 126, "mean_from_the_stack_with_no_layer": 0.467}, "r2SCAN": {"vacuum_step_hafnia_less_silica_eV": -1.814, "slab_gap_eV": 2.475, "highest_filled_state_shares": {"O": 0.94, "Si": 0.0, "Hf": 0.04, "Mo": 0.0, "Ga": 0.01}, "lowest_empty_state_shares": {"O": 0.38, "Si": 0.02, "Hf": 0.02, "Mo": 0.59, "Ga": 0.0}, "threshold_shift_V": 0.449, "largest_force_left_eV_per_angstrom": 0.111, "dopants": {"Ga": {"effective_coordination_number": 4.11, "oxygen_bond_angstrom": 1.871, "share_of_its_oxygens_on_Si": 0.35, "share_of_its_oxygens_on_Hf": 0.6}, "Mo": {"effective_coordination_number": 3.87, "oxygen_bond_angstrom": 1.783, "share_of_its_oxygens_on_Si": 0.22, "share_of_its_oxygens_on_Hf": 0.44}}, "Si_O_Si_bridges": 43, "oxygens_on_one_Si": 10, "O_O_bonds": 0}, "structure_from_the_learned_potentials": {"cell_angstrom": [10.5, 10.5, 29.0], "elements": "O O O O O Si Si O Si Si Si Si O O O O O O Si O O O Si O Si Si O Si Si O O O O O O Si O O O O Si O O O O Si Si Si O O O Si Si Si O O O O O O O Si O O O Si O O Si Si O O Hf O O O Hf Hf O O O O Hf O O Hf O O Hf O Hf O O O Hf O O O O O Hf Hf O O O O O O O Hf O O O O O O O Hf Hf Hf Hf O O O O O Hf O O Hf Hf O O Hf Hf O O Hf Hf O Hf Hf O O O O O Mo O Ga O Mo O O O O O Ga Ga O Ga Ga O Ga O O O", "tags": "00011101110100101100001110110011101000110001010010101100001001111000111112211211212111211122221112222112222221121112112221112222221211211211122111111111111111111111111", "positions_angstrom": [[0.65, 7.372, 8.614], [7.923, 1.244, 8.843], [8.606, 9.774, 5.83], [2.124, 1.264, 15.927], [2.763, 10.224, 11.023], [7.938, 6.72, 9.996], [7.054, 9.508, 6.273], [6.866, 7.374, 11.087], [8.03, 2.837, 9.207], [2.852, 4.165, 14.119], [3.577, 5.791, 7.205], [3.325, 9.694, 12.443], [9.646, 9.429, 8.138], [1.666, 3.479, 5.278], [9.077, 7.832, 10.116], [0.365, 2.667, 7.376], [0.225, 4.145, 11.983], [2.422, 6.065, 11.161], [6.63, 6.561, 7.008], [2.725, 1.775, 6.9], [2.504, 6.864, 6.606], [7.392, 6.573, 8.453], [2.262, 10.233, 15.268], [0.952, 1.542, 11.338], [5.64, 3.654, 11.186], [6.426, 0.661, 8.58], [7.257, 0.09, 11.776], [9.166, 4.066, 11.518], [10.016, 9.482, 6.57], [9.395, 3.806, 5.505], [9.22, 2.999, 10.275], [8.509, 5.39, 10.743], [5.415, 2.191, 11.862], [0.58, 0.2, 6.386], [5.511, 0.482, 9.887], [1.262, 1.297, 7.389], [8.175, 3.65, 7.818], [7.003, 2.709, 5.579], [6.708, 3.393, 9.982], [4.422, 4.361, 10.407], [0.353, 3.848, 6.229], [1.536, 0.612, 8.818], [5.041, 6.431, 7.297], [4.861, 10.179, 12.413], [3.737, 4.37, 6.459], [2.261, 6.803, 12.609], [5.783, 1.675, 5.888], [3.136, 2.977, 5.894], [8.404, 3.59, 12.846], [4.432, 2.27, 5.161], [2.525, 10.394, 13.673], [7.929, 3.869, 6.232], [2.946, 4.917, 10.136], [1.391, 0.287, 10.399], [6.676, 9.743, 7.846], [6.801, 7.912, 6.103], [5.627, 1.62, 7.523], [6.175, 0.134, 5.446], [2.753, 5.728, 13.724], [0.434, 5.36, 6.846], [0.163, 8.031, 6.153], [10.262, 8.541, 9.327], [0.395, 9.507, 10.453], [5.919, 4.685, 12.387], [3.266, 8.086, 12.582], [0.928, 6.899, 7.059], [2.892, 5.455, 8.636], [7.207, 5.324, 6.121], [5.768, 0.655, 11.486], [1.397, 3.081, 11.624], [2.017, 3.597, 10.226], [2.488, 3.216, 12.839], [1.73, 4.432, 19.644], [1.477, 0.032, 21.826], [10.221, 8.137, 23.836], [0.711, 7.471, 17.768], [10.149, 5.712, 17.351], [3.224, 1.449, 22.31], [10.439, 9.351, 20.038], [8.895, 0.661, 15.408], [6.725, 0.079, 23.781], [8.655, 8.811, 13.684], [10.222, 6.697, 22.313], [10.16, 1.369, 20.208], [7.428, 3.162, 15.552], [8.204, 4.939, 19.789], [4.972, 7.812, 22.022], [2.727, 9.222, 19.802], [1.424, 0.469, 19.602], [6.382, 8.396, 16.637], [4.973, 9.285, 23.411], [8.484, 5.284, 21.827], [3.223, 0.08, 23.782], [8.47, 7.81, 22.025], [5.592, 4.255, 16.206], [6.919, 9.31, 19.923], [6.699, 1.375, 20.23], [6.719, 8.138, 23.839], [4.973, 2.563, 22.019], [6.725, 5.328, 23.782], [4.974, 4.035, 23.41], [1.191, 7.866, 19.674], [5.016, 7.82, 19.018], [10.226, 5.329, 23.786], [3.224, 5.33, 23.784], [3.224, 8.14, 23.837], [8.484, 0.032, 21.827], [1.476, 5.282, 21.827], [10.226, 0.078, 23.784], [7.08, 7.89, 18.535], [8.038, 1.256, 17.953], [8.474, 2.561, 22.024], [5.482, 2.665, 17.405], [8.26, 6.184, 13.557], [4.276, 3.899, 14.805], [1.473, 7.81, 22.026], [6.876, 5.663, 15.543], [7.525, 7.499, 15.102], [3.222, 6.7, 22.311], [6.721, 6.699, 22.313], [1.474, 9.285, 23.412], [10.249, 2.531, 16.69], [6.422, 4.042, 19.6], [2.845, 6.326, 20.018], [4.978, 0.036, 21.826], [10.225, 2.888, 23.834], [8.474, 9.284, 23.412], [6.722, 2.889, 23.835], [1.476, 2.56, 22.022], [1.476, 4.034, 23.411], [8.592, 0.045, 19.65], [3.226, 2.888, 23.836], [4.983, 0.177, 18.28], [4.856, 5.695, 19.526], [6.723, 1.451, 22.311], [10.377, 6.478, 20.256], [6.2, 0.493, 15.685], [8.477, 4.034, 23.411], [4.721, 9.633, 19.906], [1.529, 4.756, 17.675], [5.167, 2.328, 19.304], [10.225, 1.447, 22.31], [4.975, 5.285, 21.825], [1.724, 2.456, 18.606], [0.837, 9.388, 15.345], [9.478, 7.682, 15.851], [8.303, 6.216, 18.166], [7.634, 1.431, 16.222], [0.847, 10.38, 17.839], [10.327, 8.24, 14.185], [9.928, 4.298, 19.007], [1.392, 2.74, 16.775], [6.795, 6.5, 20.183], [3.486, 9.492, 15.982], [8.704, 9.147, 18.089], [6.228, 7.872, 13.54], [1.756, 3.804, 15.295], [6.665, 6.261, 12.608], [5.119, 9.821, 16.64], [3.456, 1.201, 20.181], [7.346, 8.918, 12.39], [8.41, 4.522, 14.452], [4.953, 5.463, 17.611], [10.333, 9.033, 17.056], [3.687, 3.909, 19.669], [9.691, 4.926, 15.687], [0.786, 7.328, 12.987]]}, "structure_after_r2SCAN": {"cell_angstrom": [10.5, 10.5, 29.0], "elements": "O O O O O Si Si O Si Si Si Si O O O O O O Si O O O Si O Si Si O Si Si O O O O O O Si O O O O Si O O O O Si Si Si O O O Si Si Si O O O O O O O Si O O O Si O O Si Si O O Hf O O O Hf Hf O O O O Hf O O Hf O O Hf O Hf O O O Hf O O O O O Hf Hf O O O O O O O Hf O O O O O O O Hf Hf Hf Hf O O O O O Hf O O Hf Hf O O Hf Hf O O Hf Hf O Hf Hf O O O O O Mo O Ga O Mo O O O O O Ga Ga O Ga Ga O Ga O O O", "tags": "00011101110100101100001110110011101000110001010010101100001001111000111112211211212111211122221112222112222221121112112221112222221211211211122111111111111111111111111", "positions_angstrom": [[0.65, 7.372, 8.614], [7.923, 1.244, 8.843], [8.606, 9.774, 5.83], [2.157, 0.881, 15.865], [2.782, 10.117, 10.94], [7.949, 6.686, 9.973], [7.054, 9.508, 6.273], [6.839, 7.305, 11.031], [8.04, 2.822, 9.185], [2.806, 4.004, 14.02], [3.577, 5.791, 7.205], [3.322, 9.533, 12.347], [9.646, 9.429, 8.138], [1.666, 3.479, 5.278], [9.069, 7.808, 10.116], [0.365, 2.667, 7.376], [0.153, 4.034, 12.035], [2.547, 5.847, 11.171], [6.63, 6.561, 7.008], [2.725, 1.775, 6.9], [2.504, 6.864, 6.606], [7.392, 6.573, 8.453], [2.237, 9.888, 15.126], [0.94, 1.452, 11.333], [5.572, 3.502, 11.118], [6.426, 0.661, 8.58], [7.259, -0.021, 11.788], [9.129, 4.0, 11.458], [10.016, 9.482, 6.57], [9.395, 3.806, 5.505], [9.276, 2.984, 10.191], [8.514, 5.339, 10.679], [5.439, 2.075, 11.89], [0.58, 0.2, 6.386], [5.522, 0.446, 9.884], [1.262, 1.297, 7.389], [8.175, 3.65, 7.818], [7.003, 2.709, 5.579], [6.727, 3.334, 9.991], [4.31, 3.962, 10.23], [0.353, 3.848, 6.229], [1.536, 0.612, 8.818], [5.041, 6.431, 7.297], [4.862, 10.018, 12.352], [3.737, 4.37, 6.459], [2.274, 6.632, 12.558], [5.783, 1.675, 5.888], [3.136, 2.977, 5.894], [8.241, 3.435, 12.67], [4.432, 2.27, 5.161], [2.486, 10.216, 13.556], [7.929, 3.869, 6.232], [2.915, 4.736, 10.058], [1.4, 0.226, 10.378], [6.676, 9.743, 7.846], [6.801, 7.912, 6.103], [5.627, 1.62, 7.523], [6.175, 0.134, 5.446], [2.651, 5.598, 13.768], [0.434, 5.36, 6.846], [0.163, 8.031, 6.153], [10.246, 8.524, 9.322], [0.389, 9.468, 10.45], [5.693, 4.652, 12.235], [3.264, 7.928, 12.509], [0.928, 6.899, 7.059], [2.892, 5.455, 8.636], [7.207, 5.324, 6.121], [5.778, 0.548, 11.486], [1.322, 3.013, 11.548], [1.812, 3.554, 10.104], [2.508, 3.166, 12.66], [1.662, 3.923, 19.469], [1.41, -0.535, 21.615], [10.154, 7.57, 23.625], [0.671, 7.019, 17.582], [10.114, 5.272, 17.18], [3.157, 0.881, 22.099], [10.39, 8.829, 19.814], [8.916, 0.311, 15.176], [6.658, -0.489, 23.57], [8.606, 8.579, 13.597], [10.155, 6.13, 22.102], [10.078, 0.833, 20.011], [7.412, 2.758, 15.405], [8.154, 4.411, 19.562], [4.905, 7.244, 21.812], [2.668, 8.732, 19.559], [1.364, -0.02, 19.394], [6.309, 7.94, 16.479], [4.906, 8.718, 23.2], [8.417, 4.716, 21.616], [3.156, -0.488, 23.572], [8.403, 7.242, 21.814], [5.617, 3.841, 16.015], [6.856, 8.78, 19.721], [6.606, 0.814, 20.012], [6.652, 7.57, 23.628], [4.906, 1.996, 21.808], [6.658, 4.76, 23.571], [4.906, 3.467, 23.199], [1.154, 7.366, 19.49], [4.941, 7.324, 18.849], [10.159, 4.761, 23.575], [3.156, 4.762, 23.573], [3.157, 7.572, 23.626], [8.417, -0.536, 21.616], [1.408, 4.714, 21.616], [10.158, -0.49, 23.573], [6.996, 7.363, 18.345], [7.995, 0.782, 17.737], [8.407, 1.993, 21.813], [5.386, 2.217, 17.163], [8.243, 5.976, 13.373], [4.238, 3.69, 14.666], [1.406, 7.243, 21.815], [6.888, 5.274, 15.299], [7.518, 7.194, 14.946], [3.155, 6.132, 22.101], [6.654, 6.131, 22.102], [1.407, 8.717, 23.201], [10.239, 2.13, 16.474], [6.387, 3.495, 19.398], [2.805, 5.82, 19.859], [4.911, -0.532, 21.615], [10.158, 2.32, 23.623], [8.407, 8.716, 23.201], [6.655, 2.322, 23.624], [1.409, 1.993, 21.812], [1.409, 3.466, 23.2], [8.505, -0.465, 19.421], [3.159, 2.321, 23.625], [4.943, -0.292, 18.054], [4.805, 5.196, 19.343], [6.656, 0.883, 22.1], [10.354, 5.925, 20.034], [6.233, 0.014, 15.452], [8.41, 3.466, 23.2], [4.672, 9.15, 19.676], [1.497, 4.322, 17.515], [5.107, 1.829, 19.06], [10.158, 0.88, 22.099], [4.908, 4.717, 21.614], [1.627, 2.014, 18.468], [0.822, 9.044, 15.178], [9.471, 7.309, 15.646], [8.255, 5.718, 17.964], [7.63, 1.009, 16.003], [0.77, 9.94, 17.643], [10.283, 7.973, 13.996], [9.865, 3.785, 18.787], [1.373, 2.373, 16.609], [6.736, 5.966, 19.985], [3.462, 9.07, 15.751], [8.635, 8.638, 17.886], [6.182, 7.686, 13.483], [1.73, 3.437, 15.127], [6.617, 6.118, 12.481], [5.097, 9.391, 16.403], [3.401, 0.689, 19.967], [7.27, 8.79, 12.354], [8.315, 4.28, 14.308], [5.097, 5.064, 17.444], [10.298, 8.579, 16.881], [3.645, 3.423, 19.409], [9.664, 4.546, 15.497], [0.764, 7.148, 12.766]]}, "run_times": ["melt and quench of 2 cells with the learned potential PET-MAD, 64 runs (167 atoms): 2,276 to 6,122 s each on 4 vCPUs (AMD EPYC, Intel Xeon).", "r²SCAN relaxation, 128 runs (167 atoms): 87 to 890 s each on 16 vCPUs (AMD EPYC, Intel Xeon).", "HSE06 single point, 4 runs (167 atoms): 673 to 1,024 s each on 16 vCPUs (AMD EPYC, Intel Xeon)."]}